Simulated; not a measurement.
{"material": "amorphous SiO₂/largely crystalline HfO₂ with an oxide layer of Ta", "family": "dipole layers between amorphous silica and largely crystalline hafnia", "design": {"dopant": "Ta", "codopant": null, "share": 50}, "added_cations_1e14_per_cm2": {"Ta": 7.26}, "method": "Learned potentials made this structure. NEP89 quenched the two films, and PET-MAD relaxed them, and then, with every mass set to 25 u, melted the middle of the stack at 5000 K, held it at 3200 K for 4.5 ps, cooled it to 1400 K in 9 ps and then to 100 K, and relaxed it. r²SCAN at 500 eV (PAW, Γ point, dipole correction) then relaxed it for up to 12 steps, towards 0.12 eV/Å. Atoms tagged 0 stayed where the potentials put them, and those tagged 2 moved as one body. The undoped stacks' and crystalline oxides' values were calculated beforehand in the DFT code, with the same PAW files. A threshold shift is the vacuum step of a blank, which is the same stack with a layer of HfO₂, less this stack's.", "check_against_measurements": "This method missed its check: for six elements, differences between mean shifts were 0.32 V off, where 0.25 was allowed and predicting no change gives 0.44. That supports a large change's direction, and not its size. The other quantities are unchecked.", "limits": "There is no silicon channel, gate metal or fixed charge, and the layer was put at the interface by hand. The potentials have no explicit long-range electrostatics. PET-MAD's energies favour large dipoles more than r²SCAN's do, so it probably exaggerates differences between layers. The slab's free faces can set its gap. The melt's height is fixed by an assumed volume for each oxide, which the added thickness mostly repeats.", "note": "This is one small glass. Its step scatters from glass to glass by 0.6 to 1.2 V, depending on the layer, so only the mean of many is a prediction. A state's shares are as the DFT code divides it among the atoms, and another division would give other shares.", "zero_of_the_shifts": "The blank only adds HfO₂ to HfO₂, which should shift nothing, yet its vacuum step lies 0.26 ± 0.05 V from that of the stack with no layer, for an unknown cause. So the zero of these shifts is unsure by about that much, and those from the blank were mostly more negative than the measured ones. This layer's mean shift is negative from the blank and positive from the stack with no layer, so the calculation doesn't show which way it moves a threshold.", "threshold_shift_of_all_cells_V": {"mean": -0.119, "standard_error": 0.067, "cells": 127, "mean_from_the_stack_with_no_layer": 0.142}, "r2SCAN": {"vacuum_step_hafnia_less_silica_eV": -1.748, "slab_gap_eV": 4.131, "highest_filled_state_shares": {"O": 0.95, "Si": 0.0, "Hf": 0.01, "Ta": 0.03}, "lowest_empty_state_shares": {"O": 0.34, "Si": 0.0, "Hf": 0.09, "Ta": 0.57}, "threshold_shift_V": 0.13, "largest_force_left_eV_per_angstrom": 0.096, "dopants": {"Ta": {"effective_coordination_number": 4.99, "oxygen_bond_angstrom": 1.941, "share_of_its_oxygens_on_Si": 0.26, "share_of_its_oxygens_on_Hf": 0.48}}, "Si_O_Si_bridges": 44, "oxygens_on_one_Si": 8, "O_O_bonds": 0}, "structure_from_the_learned_potentials": {"cell_angstrom": [10.5, 10.5, 30.0], "elements": "O O O O Si O Si O O O O O Si O O Si Si Si O Si Si O O O Si O Si O O Si O O O Si O O O O O Si Si O O Si O O O O O Si Si O O O O O O Si Si O Si O O O Si Si O O Si O O Si O O Hf Hf O O O O O O O O O Hf Hf O Hf O Hf Hf Hf Hf O O Hf O Hf O O O O O O O O Hf Hf O Hf Hf Hf O O O Hf O O O O O O Hf O Hf O O O O O O Hf Hf O O O Hf O O O O Hf Hf Ta O O O O Ta Ta O O O Ta O O O Ta O Ta Ta O O O Ta O O O O O O", "tags": "1011000011011110101110010000111011011111000100010111010000001110010100101121121211222112121112222122121112122222112222212112111112122121111222121111111111111111111111111111", "positions_angstrom": [[4.842, 1.218, 9.957], [8.443, 6.073, 7.948], [6.344, 3.976, 11.661], [5.248, 10.171, 11.981], [9.724, 2.888, 8.429], [2.887, 0.908, 8.134], [4.263, 3.494, 7.101], [10.034, 6.24, 5.938], [1.599, 8.823, 9.666], [1.706, 0.204, 12.48], [4.219, 4.968, 6.435], [10.14, 6.758, 10.287], [3.443, 1.808, 9.383], [2.226, 6.597, 10.728], [0.496, 5.492, 12.403], [7.697, 0.242, 5.959], [1.238, 1.564, 11.751], [8.454, 5.959, 6.315], [7.229, 1.363, 11.394], [1.033, 4.289, 13.358], [5.536, 3.493, 12.986], [3.634, 6.554, 8.296], [2.22, 6.694, 6.132], [10.119, 1.245, 11.608], [1.938, 1.7, 7.047], [7.77, 4.581, 5.724], [6.352, 8.117, 6.218], [4.83, 7.526, 6.074], [7.948, 5.499, 10.375], [5.571, 1.161, 11.411], [8.856, 3.451, 11.794], [3.028, 2.708, 6.345], [8.954, 8.948, 9.242], [9.194, 5.728, 9.375], [8.655, 2.882, 7.242], [8.98, 1.986, 9.534], [4.222, 8.285, 10.281], [10.377, 3.787, 14.425], [2.2, 1.812, 10.449], [8.737, 1.97, 11.13], [7.491, 9.409, 8.602], [9.236, 10.458, 5.515], [0.541, 7.594, 8.033], [1.166, 9.478, 13.403], [6.641, 9.567, 5.486], [3.904, 3.24, 8.694], [10.012, 4.357, 9.064], [6.625, 9.43, 9.988], [6.643, 8.289, 7.801], [2.89, 7.597, 9.611], [7.789, 4.668, 11.738], [2.456, 9.102, 14.302], [7.672, 0.173, 7.593], [0.721, 8.169, 12.45], [0.144, 10.117, 7.8], [0.609, 8.67, 5.632], [5.844, 3.1, 6.93], [0.024, 8.908, 8.881], [0.727, 7.261, 6.432], [7.322, 1.73, 5.407], [0.786, 6.81, 11.496], [1.428, 2.943, 12.573], [3.966, 3.208, 15.088], [1.306, 0.767, 5.875], [0.179, 10.134, 6.17], [5.545, 8.849, 11.073], [0.671, 2.4, 7.848], [7.782, 5.595, 13.069], [3.73, 6.478, 6.699], [7.495, 7.1, 5.672], [4.707, 2.245, 12.305], [7.357, 3.101, 6.313], [7.755, 3.508, 19.05], [6.507, 2.548, 16.707], [7.436, 7.036, 24.165], [1.059, 3.703, 20.497], [0.374, 5.508, 16.507], [8.584, 1.786, 24.593], [0.069, 8.61, 16.739], [8.91, 3.537, 22.78], [7.122, 8.664, 19.36], [10.221, 8.692, 20.981], [3.334, 5.282, 24.591], [0.936, 3.533, 22.587], [0.897, 8.785, 24.546], [0.76, 10.351, 20.397], [9.167, 1.847, 18.935], [8.585, 8.784, 24.593], [6.266, 3.607, 20.482], [6.184, 3.538, 22.58], [3.744, 8.764, 19.069], [3.622, 5.221, 19.136], [1.004, 7.077, 20.456], [7.436, 3.536, 24.167], [3.34, 8.789, 24.589], [6.143, 8.787, 24.534], [4.776, 8.788, 23.06], [10.299, 3.676, 18.862], [10.027, 8.786, 23.071], [3.339, 1.786, 24.589], [6.141, 7.766, 12.181], [3.655, 3.536, 22.772], [10.15, 0.109, 18.722], [2.34, 6.886, 18.787], [2.273, 0.692, 19.37], [3.66, 7.036, 22.78], [7.32, 7.546, 15.122], [4.775, 1.788, 23.06], [7.439, 0.034, 24.166], [0.895, 1.787, 24.548], [10.027, 1.787, 23.072], [2.189, 3.534, 24.17], [6.132, 0.011, 20.373], [1.396, 0.59, 16.734], [8.908, 7.039, 22.775], [6.139, 5.287, 24.537], [2.189, 7.036, 24.171], [6.186, 7.034, 22.578], [0.938, 7.039, 22.586], [4.956, 5.169, 20.914], [3.659, 0.039, 22.773], [2.282, 4.906, 14.17], [10.283, 6.819, 18.838], [2.194, 0.035, 24.172], [9.52, 1.891, 16.836], [6.312, 7.08, 20.345], [7.708, 1.111, 19.989], [10.434, 1.829, 20.789], [5.053, 8.728, 20.979], [0.891, 5.29, 24.538], [4.644, 0.057, 15.147], [8.581, 5.289, 24.59], [4.773, 5.285, 23.062], [1.242, 7.124, 17.134], [6.143, 1.789, 24.533], [4.892, 10.326, 18.918], [10.203, 5.27, 20.923], [8.955, 5.32, 19.16], [4.787, 6.987, 19.062], [8.912, 0.036, 22.78], [0.938, 0.035, 22.591], [6.187, 0.035, 22.58], [7.246, 8.248, 17.218], [10.023, 5.289, 23.066], [3.843, 8.783, 15.592], [0.003, 10.059, 14.454], [8.285, 9.866, 16.702], [4.648, 7.22, 14.538], [3.454, 4.983, 17.089], [5.141, 1.879, 15.509], [2.442, 1.778, 17.829], [5.247, 1.872, 20.912], [5.045, 4.979, 13.536], [5.385, 8.516, 16.798], [6.387, 6.73, 13.784], [7.549, 5.465, 20.633], [2.194, 8.813, 20.389], [1.493, 3.1, 16.773], [10.317, 3.728, 16.292], [6.337, 2.644, 14.129], [6.704, 4.342, 17.241], [3.773, 5.334, 15.284], [4.134, 1.699, 17.218], [2.576, 3.315, 19.206], [8.585, 4.481, 16.9], [10.142, 10.367, 16.35], [7.369, 6.308, 18.153], [5.387, 4.165, 18.68], [2.713, 6.964, 15.77], [2.228, 5.349, 20.7], [2.868, 8.976, 17.221], [5.826, 5.276, 15.905]]}, "structure_after_r2SCAN": {"cell_angstrom": [10.5, 10.5, 30.0], "elements": "O O O O Si O Si O O O O O Si O O Si Si Si O Si Si O O O Si O Si O O Si O O O Si O O O O O Si Si O O Si O O O O O Si Si O O O O O O Si Si O Si O O O Si Si O O Si O O Si O O Hf Hf O O O O O O O O O Hf Hf O Hf O Hf Hf Hf Hf O O Hf O Hf O O O O O O O O Hf Hf O Hf Hf Hf O O O Hf O O O O O O Hf O Hf O O O O O O Hf Hf O O O Hf O O O O Hf Hf Ta O O O O Ta Ta O O O Ta O O O Ta O Ta Ta O O O Ta O O O O O O", "tags": "1011000011011110101110010000111011011111000100010111010000001110010100101121121211222112121112222122121112122222112222212112111112122121111222121111111111111111111111111111", "positions_angstrom": [[4.88, 1.142, 9.861], [8.443, 6.073, 7.948], [6.32, 3.871, 11.51], [5.238, 10.09, 11.941], [9.724, 2.888, 8.429], [2.887, 0.908, 8.134], [4.263, 3.494, 7.101], [10.034, 6.24, 5.938], [1.598, 8.815, 9.661], [1.701, 0.14, 12.42], [4.219, 4.968, 6.435], [10.095, 6.772, 10.229], [3.477, 1.788, 9.361], [2.186, 6.561, 10.683], [0.412, 5.44, 12.29], [7.697, 0.242, 5.959], [1.23, 1.482, 11.665], [8.454, 5.959, 6.315], [7.236, 1.254, 11.34], [0.94, 4.219, 13.214], [5.494, 3.398, 12.828], [3.634, 6.554, 8.296], [2.22, 6.694, 6.132], [10.119, 1.127, 11.512], [1.938, 1.7, 7.047], [7.77, 4.581, 5.724], [6.352, 8.117, 6.218], [4.83, 7.526, 6.074], [7.95, 5.439, 10.36], [5.584, 1.053, 11.324], [8.837, 3.347, 11.765], [3.028, 2.708, 6.345], [8.955, 8.961, 9.24], [9.175, 5.711, 9.358], [8.655, 2.882, 7.242], [8.966, 1.962, 9.496], [4.206, 8.239, 10.271], [10.274, 3.716, 14.255], [2.24, 1.754, 10.42], [8.732, 1.875, 11.084], [7.491, 9.409, 8.602], [9.236, 10.458, 5.515], [0.541, 7.594, 8.033], [1.064, 9.424, 13.284], [6.641, 9.567, 5.486], [3.904, 3.24, 8.694], [10.012, 4.357, 9.064], [6.621, 9.39, 9.981], [6.643, 8.289, 7.801], [2.875, 7.573, 9.595], [7.763, 4.552, 11.676], [2.312, 8.982, 14.208], [7.672, 0.173, 7.593], [0.622, 8.126, 12.354], [0.144, 10.117, 7.8], [0.609, 8.67, 5.632], [5.844, 3.1, 6.93], [0.024, 8.908, 8.881], [0.727, 7.261, 6.432], [7.322, 1.73, 5.407], [0.735, 6.774, 11.42], [1.358, 2.882, 12.446], [3.965, 3.055, 14.792], [1.306, 0.767, 5.875], [0.179, 10.134, 6.17], [5.545, 8.766, 11.042], [0.671, 2.4, 7.848], [7.74, 5.452, 13.025], [3.73, 6.478, 6.699], [7.495, 7.1, 5.672], [4.672, 2.137, 12.178], [7.357, 3.101, 6.313], [7.764, 3.395, 18.74], [6.464, 2.468, 16.441], [7.394, 6.826, 23.866], [1.048, 3.502, 20.196], [0.418, 5.362, 16.32], [8.542, 1.576, 24.293], [-0.132, 8.446, 16.478], [8.868, 3.328, 22.48], [7.052, 8.577, 19.148], [10.2, 8.481, 20.698], [3.292, 5.073, 24.291], [0.894, 3.324, 22.288], [0.855, 8.576, 24.246], [0.685, 10.174, 20.107], [9.092, 1.709, 18.709], [8.544, 8.574, 24.294], [6.269, 3.334, 20.184], [6.143, 3.328, 22.281], [3.788, 8.522, 18.716], [3.621, 5.022, 18.883], [1.022, 6.9, 20.172], [7.395, 3.326, 23.867], [3.298, 8.58, 24.29], [6.102, 8.578, 24.235], [4.734, 8.578, 22.76], [10.299, 3.504, 18.546], [9.986, 8.577, 22.771], [3.297, 1.577, 24.289], [6.147, 7.653, 12.106], [3.614, 3.326, 22.472], [9.998, -0.076, 18.474], [2.348, 6.665, 18.496], [2.092, 0.738, 19.177], [3.618, 6.827, 22.48], [7.286, 7.509, 15.013], [4.734, 1.578, 22.76], [7.397, -0.175, 23.867], [0.853, 1.578, 24.248], [9.985, 1.578, 22.772], [2.147, 3.325, 23.87], [6.038, -0.164, 20.105], [1.275, 0.433, 16.555], [8.867, 6.83, 22.475], [6.097, 5.077, 24.238], [2.147, 6.826, 23.871], [6.144, 6.825, 22.279], [0.896, 6.829, 22.286], [4.948, 4.944, 20.635], [3.617, -0.171, 22.473], [2.21, 4.804, 14.013], [10.28, 6.678, 18.588], [2.152, -0.174, 23.872], [9.451, 1.788, 16.615], [6.302, 6.86, 20.075], [7.517, 1.135, 19.742], [10.3, 1.662, 20.52], [4.985, 8.512, 20.677], [0.85, 5.081, 24.239], [4.64, -0.13, 14.911], [8.54, 5.079, 24.29], [4.731, 5.076, 22.762], [1.165, 7.041, 16.907], [6.101, 1.579, 24.234], [4.741, 10.217, 18.705], [10.192, 5.057, 20.624], [8.935, 5.172, 18.906], [4.804, 6.748, 18.789], [8.87, -0.174, 22.481], [0.896, -0.174, 22.291], [6.145, -0.174, 22.281], [7.162, 8.181, 17.04], [9.981, 5.08, 22.766], [3.768, 8.666, 15.387], [-0.131, 10.0, 14.277], [8.117, 9.848, 16.534], [4.588, 7.146, 14.339], [3.577, 4.777, 16.82], [5.126, 1.732, 15.238], [2.405, 1.638, 17.541], [5.122, 1.689, 20.647], [4.973, 4.889, 13.327], [5.246, 8.379, 16.739], [6.373, 6.605, 13.716], [7.542, 5.261, 20.39], [2.129, 8.68, 19.95], [1.495, 2.933, 16.45], [10.291, 3.607, 16.116], [6.369, 2.561, 13.927], [6.677, 4.249, 16.965], [3.741, 5.224, 15.041], [4.109, 1.516, 16.924], [2.555, 3.205, 18.867], [8.553, 4.438, 16.667], [10.008, 10.242, 16.177], [7.337, 6.228, 17.985], [5.414, 3.994, 18.426], [2.704, 6.814, 15.619], [2.206, 5.15, 20.44], [2.732, 8.862, 16.991], [5.903, 5.252, 15.581]]}, "run_times": ["melt and quench of 2 cells with the learned potential PET-MAD, 64 runs (172 atoms): 2,169 to 5,211 s each on 4 vCPUs (AMD EPYC, Intel Xeon).", "r²SCAN relaxation, 128 runs (172 atoms): 123 to 933 s each on 16 vCPUs (AMD EPYC, Intel Xeon).", "HSE06 single point, 4 runs (172 atoms): 501 to 856 s each on 16 vCPUs (AMD EPYC, Intel Xeon)."]}